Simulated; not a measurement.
{"title": "Diffusion of Ru through Ta₂C, by Ta vacancies", "series": ["Guests in Ta₂C, on the Ta site", "Ru in conducting carbides, on a metal's site"], "method": "Plane-wave PAW DFT in our DFT code, in a neutral periodic cell of the ideal crystal, of fixed size, at 0 K, with no zero-point energy or spin–orbit coupling. The learned potential PET-OMat-S 1.0 proposed starting structures, and gives none of the values. r²SCAN relaxed them with quicker settings: a 2×2×2 k-mesh, a smearing of 0.2 eV, coarser grids, larger cores for a host's late metals, and plane waves that fade out around 390 eV. r²SCAN's energies are single points at those structures, on a 6×6×6 mesh (interpolated from a coarser one) with that cutoff at 450 eV and a search for lower electronic and magnetic states, and are extrapolated from a smearing of 0.1 eV to none. PBEsol, RPBE and optB86b-vdW gave single points on the coarse mesh, with spin only where r²SCAN has moments and with those structures stretched to each one's own lattice, and take r²SCAN's correction for the mesh. As a second code, VASP repeated r²SCAN's single points on the coarse mesh, at 600 eV and with its own PAW datasets, and takes the same correction. It's left out where its run seems to have lost the guest's moment, or didn't converge. Tantalum has 13 valence electrons. ", "search": "The potential found 27 forms and tried 150 paths between them. r²SCAN then made 17 relaxations, screened the saddles that could matter by single points, and made 12 climbing-image elastic bands, from bent starts. No saddle's vibrations were calculated. The search allows one vacancy, within 5.5 Å of the guest, and at most one host atom on a wrong site, so it leaves out clusters of vacancies. This is diffusion through the perfect lattice, while in a real film grain boundaries are often much faster.", "definitions": "The migration barrier is the highest saddle of the lowest path found on which the guest can travel without end, over the defect's lowest form. The pair has to travel as a whole, so the vacancy must also get round the guest, or leave it and come back. A binding energy is positive where the two attract. The activation energies are the highest saddle over the lone guest on its site, with and without the cost of making the vacancy, and hold at low temperature while few guests are paired. But where a vacancy costs less than the binding energy, most guests on these sites are paired in equilibrium, so the one with equilibrium vacancies counts from the pair, and equals the migration barrier. Clusters aren't allowed for. A guest that prefers another sort of site has to pay that difference too. A removed host atom goes to a reservoir at either of two limits. Each is where the host meets that pure element (body-centred cubic Ta; diamond) or, if that comes first, where the other element's vacancies cost nothing. Each method has its own limits, which are named as in r²SCAN. These are outer bounds, which ignore antisites, the host's other compounds and any that the guest would form. A relaxation volume is by how much the defect would swell the crystal at a fixed shape (which the bulk modulus also assumes), and directions are on the conventional cell's three axes.", "known_errors": "Against measurements, the main method's activation energies with equilibrium vacancies, taken at a pure element's chemical potential or midway between the two and not at these records' narrower limits, were 51% off on average (2.25 eV, and at worst 101% too high, for Mo in MoSi₂) for 10 cases in TiC, ZrC, NbC, NiAl, MoSi₂, TiSi₂, CoSi₂ and TiN, and 9 were too high. That misses our mark for the values. The other functionals erred alike. The cell's size and the search's limits explain a part. The rest, which wasn't tested, is probably that real samples are off stoichiometry, and diffuse by clusters of defects or along boundaries. So diffusion in a real film may be many decades faster. The barrier wasn't checked apart from the other terms. In tests, a final mesh 1.6 times as dense moved 9 barriers by 0.01 eV on average (0.4% of their size, and 0.03 eV at most), and 21 vacancies' formation energies by 0.03 eV on average (1.4% of their size, and 0.13 eV at most). Cells of twice the size moved 14 barriers by 0.09 eV on average (3.0% of their size, and 0.39 eV at most), and 12 vacancies' formation energies by 0.07 eV on average (2.3% of their size, and 0.29 eV at most). VASP in our DFT code's place moved 7 barriers by 0.01 eV on average (0.3% of their size, and 0.02 eV at most), and 4 vacancies' formation energies by 0.01 eV on average (0.3% of their size, and 0.02 eV at most). The search can miss a lower path or form. Of 53 routes that a test searched again, twice as hard and with other potentials, 4 ended with a saddle or a resting form over 0.1 eV lower, and 2 with one that much higher, by up to 23% of the barrier. Binding energies are less sure in proportion. The denser mesh moved 7 of them by 0.03 eV on average (9% of their size, and 0.06 eV at most), and the larger cells moved 10 by 0.04 eV (10%, and 0.14 eV at most).", "doubts": ["Some of these results are doubtful; see the notes after them."], "host": {"name": "Ta₂C", "structure": "anti-CdI₂ type", "space_group": "P-3m1 (164)", "r²SCAN lattice constants, Å": [3.11, 3.11, 4.942], "r²SCAN bulk modulus, GPa": 270, "supercell": "108 sites, at least 11.85 Å from their images", "formation energy, eV per atom": {"r²SCAN": -0.73, "PBEsol": -0.67, "RPBE": -0.66, "optB86b-vdW": -0.66, "r²SCAN in VASP": -0.73}, "r²SCAN mean Bader charges, e": {"Ta": 1.0, "C": -2.01}, "r²SCAN chemical potentials, in eV from the pure elements'": {"Ta-rich": {"Ta": 0.0, "C": -2.19}, "C-rich": {"Ta": -1.1, "C": 0.0}}}, "values": {"migration barrier, eV": {"r²SCAN": 3.19, "PBEsol": 2.87, "RPBE": 2.84, "optB86b-vdW": 2.78}, "vacancy's formation energy, eV": {"against pure Ta": {"r²SCAN": 5.46, "PBEsol": 5.68, "RPBE": 5.16, "optB86b-vdW": 5.49, "r²SCAN in VASP": 5.47}, "Ta-rich": {"r²SCAN": 5.46, "PBEsol": 5.68, "RPBE": 5.16, "optB86b-vdW": 5.49, "r²SCAN in VASP": 5.47}, "C-rich": {"r²SCAN": 4.36, "PBEsol": 4.68, "RPBE": 4.17, "optB86b-vdW": 4.5, "r²SCAN in VASP": 4.37}}, "activation energy with equilibrium vacancies, eV": {"Ta-rich": {"r²SCAN": 8.16, "PBEsol": 8.2, "RPBE": 7.58, "optB86b-vdW": 7.9}, "C-rich": {"r²SCAN": 7.06, "PBEsol": 7.2, "RPBE": 6.59, "optB86b-vdW": 6.9}}, "binding energy of the lowest pair, eV": {"r²SCAN": 0.5, "PBEsol": 0.35, "RPBE": 0.42, "optB86b-vdW": 0.38, "r²SCAN in VASP": 0.5}, "activation energy at a fixed concentration of vacancies, eV": {"r²SCAN": 2.7, "PBEsol": 2.52, "RPBE": 2.42, "optB86b-vdW": 2.4}, "r²SCAN binding energy of a pair 5.37 Å apart, partly with the quicker settings, eV": 0.04, "the path's highest hop that moves the guest": {"in which": "the guest moves 3.33 Å", "its top over the lowest pair, eV": {"r²SCAN": 3.19, "PBEsol": 2.87, "RPBE": 2.84, "optB86b-vdW": 2.78}}, "directions": "That barrier is for travel within the (0 0 1) plane or any equivalent. A vacancy that goes further than 5.5 Å from the guest wasn't tried, and might open more directions at that barrier.", "migration barrier in all three dimensions (an upper bound), eV": {"r²SCAN": 3.61, "PBEsol": 3.48, "RPBE": 3.42, "optB86b-vdW": 3.38}, "agreement": "r²SCAN, PBEsol, RPBE and optB86b-vdW put the migration barrier from 2.78 to 3.19 eV, a spread of 13% of r²SCAN's value."}, "rates": {"about": "Each is log₁₀ of a rate in s⁻¹, as ν exp(−E/kT) with that functional's energy. ν is 3.2 THz, the frequency in a sine-shaped well of the limiting hop's r²SCAN height, length and mass. That leaves out the entropy and the number of equivalent hops, which can add two or more decades, and an error of 0.1 eV is 0.75 decades at 400 °C.", "one pair's passages over the highest saddle": {"100 °C": {"r²SCAN": -30.6, "PBEsol": -26.3, "RPBE": -25.8, "optB86b-vdW": -25.0}, "400 °C": {"r²SCAN": -11.4, "PBEsol": -9.0, "RPBE": -8.7, "optB86b-vdW": -8.3}, "800 °C": {"r²SCAN": -2.5, "PBEsol": -1.0, "RPBE": -0.8, "optB86b-vdW": -0.5}}}, "the lowest form, in r²SCAN": {"form": "The guest is on a site of Ta, 0.13 Å from its centre. Empty site: Ta (3.2 Å from the guest).", "guest's nearest atoms' distances, Å": {"C": [2.12, 2.16, 2.16]}, "guest's moment, μB": 0.0, "relaxation volume, Å³": -5.7, "atoms around the guest (x y z from it, Å)": "C -1.53 -0.88 1.17; C 1.62 -0.87 1.14; C 0.05 1.84 1.14; Ta 0.05 -1.75 2.38; Ta -1.49 0.92 2.38; Ta 1.59 0.92 2.36; Ta -3.04 0.03 -0.11; Ta -1.50 -2.64 -0.11; Ta 0.11 -1.71 -2.54; Ta -1.43 0.95 -2.54; Ta 1.61 -2.63 -0.12; Ta -1.48 2.71 -0.12; Ta 1.60 2.72 -0.13; Ta 3.16 0.02 -0.13"}, "the highest saddle, in r²SCAN": {"on a hop in which": "the guest moves 3.33 Å", "guest's nearest atoms' distances, Å": {"Ta": [2.44, 2.62, 2.97, 3.02, 3.06, 3.06], "C": [3.0, 3.0]}, "guest's Bader charge, e": -0.79, "guest's Bader volume, Å³": 22.9, "guest's moment, μB": 0.71, "relaxation volume, Å³": -3.2, "atoms around the guest (x y z from it, Å)": "Ta -2.10 1.22 0.15; Ta 1.09 -0.63 -2.29; Ta 1.12 -0.65 2.68; C 2.63 0.25 1.44; C 1.09 -2.40 1.44; Ta 2.61 -1.51 0.21; Ta -1.99 -0.63 -2.24; Ta -0.45 2.03 -2.24; Ta -0.45 2.06 2.64; Ta -2.00 -0.64 2.64"}, "path": {"about": "Energies here are r²SCAN's with the quicker settings, over form A, which is the lowest with the final ones. These hops can be repeated without end, and each round advances the guest by 2.69 Å along [1 2 0] on average.", "forms": {"A": {"energy, eV": 0.0, "form": "The guest is on a site of Ta, 0.13 Å from its centre. Empty site: Ta (3.2 Å from the guest)."}, "B": {"energy, eV": 0.35, "form": "The guest is on a site of Ta, 0.08 Å from its centre. Empty or shared sites: C (2.2 Å from the guest), Ta (3.1 Å from the guest). An atom of C (4.0 Å from the guest) lies off the sites, 2.12 Å from an atom of Ta."}, "C": {"energy, eV": 0.41, "form": "The guest is on a site of Ta, 0.1 Å from its centre. Empty site: Ta (3.0 Å from the guest)."}, "D": {"energy, eV": 0.79, "form": "The guest is on a site of Ta, 0.12 Å from its centre. Empty or shared sites: C (2.3 Å from the guest), Ta (3.2 Å from the guest). An atom of C (4.1 Å from the guest) lies off the sites, 2.13 Å from an atom of Ta."}}, "hops": [{"from": "B", "to": "C", "in which": "an atom of C moves 2.33 Å", "top, eV": 3.01}, {"from": "C", "to": "B", "in which": "an atom of C moves 2.33 Å", "top, eV": 3.01}, {"from": "B", "to": "D", "in which": "an atom of Ta moves 2.99 Å", "top, eV": 3.01}, {"from": "D", "to": "D", "in which": "the guest moves 3.33 Å", "top, eV": 3.16}, {"from": "D", "to": "D", "in which": "an atom of Ta moves 3.05 Å", "top, eV": 2.88}, {"from": "D", "to": "B", "in which": "an atom of Ta moves 2.99 Å", "top, eV": 3.01}]}, "notes_on_the_results": {"doubts": ["The final run for another saddle fell 0.28 eV into another electronic or magnetic state, and the atoms weren't relaxed again."]}, "run_times": ["r²SCAN relaxation of the perfect supercell, in our DFT code (108 atoms): 64 s on 16 vCPUs (AMD EPYC).", "r²SCAN single points at the full cutoff, on the fine mesh with a search for lower electronic states, and on the coarse mesh, in our DFT code, 11 runs (107 to 108 atoms): 574 to 1,898 s each on 16 vCPUs (AMD EPYC).", "single points in PBEsol, RPBE, optB86b-vdW, in our DFT code, 4 runs (107 to 108 atoms): 95 to 4,305 s each on 8 vCPUs (AMD EPYC).", "relaxations of a reference crystal or molecule in each functional, in our DFT code, 8 runs (1 to 8 atoms): 5 to 25 s each on 8 vCPUs (AMD EPYC).", "a search for forms and paths with the learned potential PET-OMat-S 1.0, which only proposes structures (107 atoms): 1,842 s on 8 vCPUs (AMD EPYC).", "a stretch of the search for the lowest path, which is many r²SCAN relaxations and elastic bands, in our DFT code, 2 runs (107 atoms): 1,758 to 3,237 s each on 16 vCPUs (AMD EPYC).", "single points in HSE06, in our DFT code (107 atoms): 4,697 s on 32 vCPUs (AMD EPYC 9755).", "a search for single sites' forms with the learned potential PET-OMat-S 1.0, which only proposes structures, 2 runs (107 to 108 atoms): 43 to 214 s each on 4 vCPUs (Intel Xeon).", "r²SCAN relaxations of one site, in our DFT code, 2 runs (107 to 108 atoms): 220 to 248 s each on 8 vCPUs (AMD EPYC, Intel Xeon)."]}